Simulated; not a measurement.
{"formula": "Sc4Ir2Pt", "space_group": "R-3m", "property": "relaxed structure and formation energy", "method": {"name": "r²SCAN", "program": "our DFT code", "known_error": "On alloys and other crystals with few anions or none in our tests, it missed measured formation enthalpies by 0.05 eV per atom and volumes by 1.5% on average. Its competing phases and elements may have used any of our builds. Put on one zero, their energies agreed within 0.13 meV per atom in nine of ten, but about one magnetic run in fifty ended in another state."}, "notes": ["A learned potential took the relaxation's first steps, and DFT finished it. No distortion of lower symmetry was looked for, except any that an order of spins or orbitals brings, so the crystal may be unstable against one.", "The values with spin–orbit coupling rest on a further run, with no atom moved. All the others leave it out. In our tests on six compounds, our DFT code and VASP differed by 0.01 eV per atom on average in the coupling's effect on the formation energy.", "The hull is built from a list of measured and predicted phases of these elements, in the same method. Most of those were relaxed by a learned potential and then loosely by DFT, which in a few left the potential's cell as it was.", "In our tests the cohesive energies of 22 transition metals missed by 0.4 eV per atom on average, and a compound carries its elements' errors in proportion.", "The states at the Fermi level are averaged over about 0.1 eV.", "A label such as Sc1 counts that element's sites, in the structure's order.", "The formation energy is relative to hcp Sc (ferromagnetic in r²SCAN, unlike the real metal; the moments lower that metal by about 40 meV per Sc atom), fcc Ir and fcc Pt.", "Our list of phases has no other structure of this formula, so none was compared."], "values": {"formation_energy_eV_per_atom": -1.082, "energy_above_hull_meV_per_atom": 8, "cohesive_energy_eV_per_atom": 6.23, "band_gap_eV": 0.0, "states_at_fermi_level_per_eV_per_atom": 0.5, "unenhanced_sommerfeld_coefficient_mJ_per_K2_per_mol_of_atoms": 1.18, "density_g_per_cm3": 9.58, "volume_Å3_per_atom": 18.8, "magnetic_order": "none", "formation_energy_with_spin_orbit_eV_per_atom": -1.065, "band_gap_with_spin_orbit_eV": 0.0, "states_at_fermi_level_with_spin_orbit_per_eV_per_atom": 0.55, "dimensions_of_bonding": 3, "is_polar": false, "nearest_neighbours_Å": {"Sc–Ir": 2.73, "Sc–Pt": 2.81}, "neighbours": {"Sc1": "4 Ir (1 at 2.73 and 3 at 2.81 Å), 1 Pt at 2.84 Å and 6 Sc (3 at 3.13 and 3 at 3.19 Å)", "Sc2": "4 Ir (3 at 2.74 and 1 at 2.84 Å), 3 Pt at 2.81 Å and 6 Sc (3 at 3.19 and 3 at 3.32 Å)", "Ir": "8 Sc at 2.73 to 2.84 Å and 3 Pt at 3.19 Å", "Pt": "8 Sc (6 at 2.81 and 2 at 2.84 Å) and 6 Ir at 3.19 Å"}, "lowest_mixture_of_other_formulas": [{"formula": "ScIr", "space_group": "Pm-3m", "share_of_atoms": 0.571, "formation_energy_eV_per_atom": -1.122, "structure_is_from": "the Materials Project"}, {"formula": "Sc2Pt", "space_group": "Pnma", "share_of_atoms": 0.429, "formation_energy_eV_per_atom": -1.047, "structure_is_from": "the Materials Project"}], "energy_above_that_mixture_meV_per_atom": 8}, "structure": {"cell": {"a": 4.537, "c": 22.143}, "sites": [["Sc", "6c", 0, 0, 0.1281], ["Sc", "6c", 0, 0, 0.3795], ["Ir", "6c", 0, 0, 0.2513], ["Pt", "3a", 0, 0, 0]], "relaxed_in": "r²SCAN", "before_relaxation": {"source": "a calculated one from the Alexandria database", "space_group": "R-3m", "cell": {"a": 4.562, "c": 22.228}, "sites": [["Sc", "6c", 0, 0, 0.1281], ["Sc", "6c", 0, 0, 0.3793], ["Ir", "6c", 0, 0, 0.2511], ["Pt", "3a", 0, 0, 0]]}}, "notes_on_the_results": {"notes": ["The relaxed crystal is itself among the listed phases, one from Alexandria.", "No lower state came from starting with parallel spins."]}, "run_times": {"relaxation_and_ground_state": ["The learned potential PET-MAD, first guess at the structure, which DFT may not use (7 atoms): 13 s on 4 vCPUs (Intel Xeon).", "Our DFT code, r²SCAN single point, 5 runs (7 atoms): from 8 s (64 k-points, spin-polarised) to 17 s (864 k-points) on 4 vCPUs (AMD EPYC), summing to 55 s.", "Our DFT code, r²SCAN relaxation (7 atoms, 256 k-points, 5 steps): 15 s on 4 vCPUs (AMD EPYC).", "Our DFT code, r²SCAN single point with band energies (7 atoms, 392 k-points, bands at 180 k-points): 29 s on 4 vCPUs (AMD EPYC).", "Our DFT code, r²SCAN single point with density of states (7 atoms, 196 k-points, 1,568-point k-mesh for the density of states): 12 s on 4 vCPUs (AMD EPYC).", "Our DFT code, r²SCAN+SOC single point with density of states (7 atoms, 196 k-points, 1,568-point k-mesh for the density of states): 19 s on 16 vCPUs (AMD EPYC).", "Together these used 13 vCPU-minutes."]}}